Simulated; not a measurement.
{"material": "amorphous Zr₅₁Ca₂₈Ti₁₆P₅", "nominal_atomic_percent": {"Ca": 28.0, "P": 5.0, "Ti": 16.0, "Zr": 51.0}, "how_its_cells_were_made": "The learned potential PET-MAD-S 1.6 cooled 6 melts of about 100 atoms (starting temperature 1900 to 2400 K) at 21 to 27 K/ps, with its pressure corrected to DFT's, to 45% of their starting temperature, and then to 300 K in a few ps. VASP, in r²SCAN at one k-point, without spin, then relaxed each glass's atoms and volume at 0 K. So fast a quench leaves more disorder than a real glass has, and the composition may really crystallise or unmix.", "caution": "Some of these results are doubtful; see the notes after them.", "cells": 6, "density": {"method": "The volume that VASP's r²SCAN gave after the learned potential's quench.", "known_error": "Against 31 measured amorphous metals it was 3% high on average, and its root-mean-square error in a change was 9%.", "g_per_cm3": 4.2}, "resistivity": {"method": "Calculated by the Kubo–Greenwood formula, in r²SCAN without spin, by our plane-wave PAW DFT code, at 500 eV on a shifted 3×3×3 mesh. The formula's delta function is broadened to a half-width of 0.1 eV at 1/e of its height. The cells' conductivities are averaged over the axes and then over the cells. The structure is VASP's relaxed one, with no thermal motion, so the temperature enters only by the Fermi function. Spin–orbit coupling, localisation beyond the cell, and a real sample's impurities, voids and surfaces are left out.", "known_error": "It narrowly missed our bar on 93 measured amorphous metals with under 40% of Mn, Fe and Co. It was about 10% low on average, and the root-mean-square error of the logarithm was 26% (32% among films), against 53% for one constant. By a split made afterwards, the 71 that are based on transition metals give 21% against 28%, with 83% of clearly different pairs in the right order, where our bar is 85%. All ten that measure over 300 µΩ cm came out at 0.4 to 0.7 of that. Only one of the 93 held nitrogen, and none was a boride or phosphide of an early transition metal.", "numerical_tests": "In tests on other cells, a 4×4×4 mesh moved seven resistivities by −2 to +7%. In PBEsol, 200 atoms moved three glasses' by about 1%, and raised a better conductor's by 19%. Our own sum on VASP's matrix elements agreed within 3% in three cells, in r²SCAN and PBEsol.", "cautions": ["Some of these results are doubtful; see the notes after them."], "at_300_k_microohm_cm": 205.0, "its_standard_error_over_the_cells": 4.0, "by_cell_microohm_cm": {"1": 222.0, "2": 206.0, "3": 204.0, "4": 191.0, "5": 204.0, "6": 207.0}, "at_other_broadenings_microohm_cm": {"0.05 eV": 211.0, "0.2 eV": 202.0, "0.4 eV": 195.0}, "notes_on_the_results": {"cautions": ["In cells 1 and 5, the program found no broadening at which the conductivity is level at 300 K.", "The ten checked alloys that were calculated at over 200 µΩ cm came out at 0.5 to 1.4 of their measured values, and mostly too low."]}}, "thermal_conductivity": {"method": "The electrons' part is from the same Kubo–Greenwood sums, in r²SCAN without spin, by our plane-wave PAW DFT code. The vibrations' part is by the harmonic theory of Allen and Feldman, in r²SCAN without spin, by our plane-wave PAW DFT code. That relaxed the atoms of cells 1 and 2 again, and found the force constants by perturbation theory, at 500 eV and Γ with the levels smeared by 0.2 eV. They were interpolated to 4×4×4 wavevectors, and the theory's delta function was given a standard deviation of 0.46 meV. The structure is frozen at every temperature. Anharmonicity and the long free paths of sound waves are left out.", "known_error": "It failed our check on 17 totals from laboratories, with a root-mean-square error of the logarithm of 44%, against 42% for a guess from one resistivity for all. Without one paper's three Fe–Sn films, whose values are indirect, those are 27 and 39%. By a split made afterwards, the seven non-magnetic ones, all bulk glasses of Zr or Pd, give 9 and 15%, but are too few to judge by. The electrons' part has the resistivity's error. In five non-magnetic glasses the vibrations' part was 0.4 to 0.8 of what the measured total leaves after the Wiedemann–Franz law. Only room temperature was compared.", "cautions": ["Some of these results are doubtful; see the notes after them."], "total_at_300_k_w_per_m_k": 4.07, "electrons_part_at_300_k_w_per_m_k": 3.61, "their_lorenz_number_v2_per_k2": 2.47e-08, "vibrations_part_at_300_k_w_per_m_k": 0.46, "total_by_temperature_w_per_m_k": {"100 K": 1.57, "150 K": 2.22, "200 K": 2.84, "250 K": 3.46, "300 K": 4.07, "400 K": 5.3, "500 K": 6.53, "600 K": 7.76}, "notes_on_the_results": {"cautions": ["In cell 2, some interpolated modes away from Γ are imaginary, and are left out."]}}, "thermopower": {"method": "The same Kubo–Greenwood sums, in r²SCAN without spin, by our plane-wave PAW DFT code.", "known_error": "It isn't converged in the mesh or the broadening, and halving or doubling that flipped its sign in about a third of 270 alloys. In three papers' nine glasses, eight of them based on Ca or Ga, its sign was right, and its root-mean-square error was 4 µV/K, against 6 for guessing zero. It didn't follow their changes with composition.", "at_300_k_microvolt_per_k": 0.0, "its_standard_error_over_the_cells": 0.3, "at_other_broadenings_microvolt_per_k": {"0.05 eV": -1.2, "0.2 eV": 0.8}}, "density_of_states": {"method": "Our sums over the same levels, in r²SCAN without spin, by our plane-wave PAW DFT code, each broadened by exp(−x²/s²) with s = 0.15 eV, and counting both spins.", "known_error": "It wasn't checked against measurements. A measured Sommerfeld coefficient is larger than the bare one, by the electrons' coupling to vibrations and spins.", "at_the_fermi_level_per_ev_and_atom": 1.1, "bare_sommerfeld_coefficient_mj_per_k2_and_mole_of_atoms": 2.5, "by_depth_below_the_fermi_level_per_ev_and_atom": {"0.5 eV": 1.23, "1 eV": 1.2, "1.5 eV": 1.05, "2 eV": 0.95, "2.5 eV": 0.58, "3 eV": 0.31, "3.5 eV": 0.26, "4 eV": 0.28, "4.5 eV": 0.24, "5 eV": 0.14, "5.5 eV": 0.0, "6 eV": 0.0, "6.5 eV": 0.0, "7 eV": 0.0, "7.5 eV": 0.0, "8 eV": 0.0}}, "thermodynamics": {"method": "Our harmonic sums over the modes of cells 1 and 2, in r²SCAN without spin, by our plane-wave PAW DFT code, at constant volume and with no part for electrons or spins.", "known_error": "They weren't checked against measurements. They leave out anharmonicity, expansion, the glass transition and the configurational entropy.", "heat_capacity_j_per_g_k": {"100 K": 0.262, "150 K": 0.314, "200 K": 0.337, "250 K": 0.349, "300 K": 0.356, "400 K": 0.363, "500 K": 0.366, "600 K": 0.368}, "vibrational_entropy_at_300_k_j_per_k_and_mole_of_atoms": 38.0, "zero_point_energy_mev_per_atom": 26.5}, "notes_on_the_results": {"caution": ["Some or all of this alloy's cells have partly unmixed, into domains about as wide as a cell. So the values can depend on the cell's size, and needn't be a uniform glass's."]}, "run_times": ["r²SCAN ground state and Kubo–Greenwood sums in our DFT code, 6 runs (99 to 101 atoms): 510 to 614 s each on 16 vCPUs (AMD EPYC).", "r²SCAN relaxation, perturbation theory and Allen–Feldman sums in our DFT code, 2 runs (99 to 101 atoms): 4,449 to 4,450 s each on 16 vCPUs (AMD EPYC)."]}